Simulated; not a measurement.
{"formula": "Hf3ZnIn2", "space_group": "P4/mmm", "property": "plasma frequency and Fermi velocity", "method": {"name": "r²SCAN", "program": "The DFT code and BoltzTraP2 26.3.1", "known_error": "In our tests on 28 metals, its plasma frequencies missed the measured ones by 13% in the median and were mostly too high, most of all in the magnets Fe and FeSn, at 1.7 and 2.6 times the measured."}, "notes": ["BoltzTraP2 interpolated the bands from 180 irreducible k-points. The sums over the Fermi surface are at 300 K, without spin–orbit coupling. The plasma frequency is Drude's, unscreened. All electrons are taken to have one mean free path λ, which isn't calculated. Correlations that make electrons heavier are left out."], "structure": {"cell": {"a": 3.08, "c": 12.725}, "sites": [["Hf", "1a", 0, 0, 0], ["Hf", "2g", 0, 0, 0.3532], ["Zn", "1d", 0.5, 0.5, 0.5], ["In", "2h", 0.5, 0.5, 0.1754]], "relaxed_in": "r²SCAN", "starting_structure": "a calculated one from the Alexandria database"}, "values": {"plasma_frequency_eV": 3.92, "rms_fermi_velocity_1e5_m_per_s": 4.79, "resistivity_times_mean_free_path_1e-16_ohm_m2": 16.6, "lowest_plasma_frequency_eV": 1.98, "highest_plasma_frequency_eV": 4.59, "resistivity_times_mean_free_path_along_best_axis_1e-16_ohm_m2": 12.2, "resistivity_times_mean_free_path_along_worst_axis_1e-16_ohm_m2": 57.5}, "ground_state": {"method": "r²SCAN", "program": "dft", "energy_above_hull_meV_per_atom": 30, "magnetic_order": "none"}, "notes_on_the_results": {"notes": ["The plasma frequency is 4.59 eV in the ab plane and 1.98 along c, with a root mean square of 3.92. On their own k-mesh, these sums have 0.52 states per eV and atom at the Fermi level.", "The resistivity times λ is 12.2 × 10⁻¹⁶ Ω m² in the ab plane and 57.5 along c, with a harmonic mean of 16.6."]}, "run_times": {"this_property": ["r²SCAN single point with band energies, 2 runs (6 atoms, 507 k-points): 17 s (bands at 84 k-points) and 21 s (bands at 180 k-points) on 4 vCPUs (AMD EPYC).", "r²SCAN single point with band energies (6 atoms, 507 k-points, bands at 320 k-points): 11 s on 16 vCPUs (AMD EPYC).", "BoltzTraP2, band interpolation and Boltzmann transport, 2 runs (6 atoms, 6 bands): 7 s (84 irreducible k-points) and 8 s (180 irreducible k-points) on 4 vCPUs (AMD EPYC).", "Together these used 6.5 vCPU-minutes."]}}